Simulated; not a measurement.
{"formula": "C8H12Cl2N6O4", "space_group": "C2/c", "property": "electric field gradients and quadrupole couplings", "method": {"name": "r²SCAN+rVV10", "program": "dft", "known_error": "In our tests on 74 crystals, 83 quadrupole couplings of various elements lay typically 10% from the measured ones, and within 25% four times in five, though small ones can be far off."}, "notes": ["The gradients are for atoms at rest. Vzz is the tensor's principal value of largest size. A coupling is the size of eQVzz/h, for the isotope's tabulated quadrupole moment Q (Stone, IAEA, INDC(NDS)-0833, 2021). A site's number counts its element's sites in the structure's order.", "Our tests had no ²H, and no ¹⁴N in a molecule. Where water or a CH₃, NH₃ or NH₄ group turns, a measured coupling is an average, and can be far smaller."], "caution": "The crystal's structure or ground state is in some doubt; see the notes after the results.", "structure": {"cell": {"a": 19.393, "b": 3.617, "c": 18.333, "beta": 115.85}, "sites": [["C", "8f", 0.0164, 0.1328, 0.0789], ["C", "8f", 0.0578, 0.1911, 0.4826], ["C", "8f", 0.0754, 0.0444, 0.5678], ["C", "8f", 0.1875, 0.3204, 0.8524], ["H", "8f", 0.0809, 0.1013, 0.7928], ["H", "8f", 0.0974, 0.3633, 0.88], ["H", "8f", 0.175, 0.1587, 0.7398], ["H", "8f", 0.2145, 0.463, 0.462], ["H", "8f", 0.2133, 0.0813, 0.5723], ["H", "8f", 0.2317, 0.2384, 0.1875], ["O", "8f", 0.1104, 0.3555, 0.4742], ["O", "8f", 0.1417, 0.0941, 0.6221], ["N", "8f", 0.1158, 0.2574, 0.84], ["N", "8f", 0.2122, 0.2202, 0.798], ["N", "8f", 0.2353, 0.4801, 0.9214], ["Cl", "8f", 0.0379, 0.298, 0.1756]], "relaxed_in": "r²SCAN+rVV10", "starting_structure": "a measured one from the Crystallography Open Database"}, "values": {"sites": {"C1": {"Vzz_1e21_V_per_m2": 4.54, "asymmetry": 0.06}, "C2": {"Vzz_1e21_V_per_m2": 3.53, "asymmetry": 0.35}, "C3": {"Vzz_1e21_V_per_m2": 3.55, "asymmetry": 0.38}, "C4": {"Vzz_1e21_V_per_m2": 2.79, "asymmetry": 0.01}, "H1": {"Vzz_1e21_V_per_m2": 3.66, "asymmetry": 0.17, "isotope": "2H", "quadrupole_coupling_size_MHz": 0.253, "highest_NQR_line_MHz": 0.201}, "H2": {"Vzz_1e21_V_per_m2": 3.1, "asymmetry": 0.2, "isotope": "2H", "quadrupole_coupling_size_MHz": 0.214, "highest_NQR_line_MHz": 0.172}, "H3": {"Vzz_1e21_V_per_m2": 3.2, "asymmetry": 0.2, "isotope": "2H", "quadrupole_coupling_size_MHz": 0.221, "highest_NQR_line_MHz": 0.177}, "H4": {"Vzz_1e21_V_per_m2": 3.58, "asymmetry": 0.2, "isotope": "2H", "quadrupole_coupling_size_MHz": 0.248, "highest_NQR_line_MHz": 0.198}, "H5": {"Vzz_1e21_V_per_m2": 3.11, "asymmetry": 0.18, "isotope": "2H", "quadrupole_coupling_size_MHz": 0.215, "highest_NQR_line_MHz": 0.171}, "H6": {"Vzz_1e21_V_per_m2": 3.45, "asymmetry": 0.19, "isotope": "2H", "quadrupole_coupling_size_MHz": 0.238, "highest_NQR_line_MHz": 0.19}, "O1": {"Vzz_1e21_V_per_m2": -15.0, "asymmetry": 0.27, "isotope": "17O", "quadrupole_coupling_size_MHz": 9.27, "highest_NQR_line_MHz": 2.74}, "O2": {"Vzz_1e21_V_per_m2": -14.6, "asymmetry": 0.31, "isotope": "17O", "quadrupole_coupling_size_MHz": 9.05, "highest_NQR_line_MHz": 2.66}, "N1": {"Vzz_1e21_V_per_m2": -8.16, "asymmetry": 0.35, "isotope": "14N", "quadrupole_coupling_size_MHz": 4.03, "highest_NQR_line_MHz": 3.38}, "N2": {"Vzz_1e21_V_per_m2": -8.26, "asymmetry": 0.34, "isotope": "14N", "quadrupole_coupling_size_MHz": 4.08, "highest_NQR_line_MHz": 3.41}, "N3": {"Vzz_1e21_V_per_m2": -8.17, "asymmetry": 0.37, "isotope": "14N", "quadrupole_coupling_size_MHz": 4.04, "highest_NQR_line_MHz": 3.4}, "Cl": {"Vzz_1e21_V_per_m2": 33.6, "asymmetry": 0.11, "Vzz_axis": "towards a neighbouring C", "isotope": "35Cl", "quadrupole_coupling_size_MHz": 66.4, "highest_NQR_line_MHz": 33.3}}}, "ground_state": {"method": "r²SCAN+rVV10", "program": "dft", "energy_above_hull_meV_per_atom": 182, "magnetic_order": "none"}, "notes_on_the_results": {"notes": ["Among the atoms of Cl, Vzz lies along 2 different directions.", "By Löwdin's projections, Cl's p orbital along the axis of Vzz holds 1.30 electrons, and the two across it 1.93 each on average. These counts move charge from anions to cations, so they compare only between sites with like neighbours, and to about 0.03 electron. In our tests such counts followed large changes of a gradient, but not always those of about 10%.", "The remaining notes are on the crystal's structure and ground state.", "In our tests on crystals of molecules, so narrow a gap in r²SCAN+rVV10 was typically 25 to 40% narrower than HSE06's, which may itself be too narrow."]}, "run_times": {"this_property": ["r²SCAN+rVV10 single point with electric field gradients (64 atoms, 80 k-points): 18 s on 16 vCPUs (AMD EPYC).", "r²SCAN+rVV10 single point (64 atoms, 80 k-points): 23 s on 16 vCPUs (AMD EPYC).", "Together these used 11 vCPU-minutes."]}}